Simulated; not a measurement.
{"fragment": "NH2", "formula": "H2N", "covered_by": "PF3*, 3 in the cell, or 3.0 a nm²", "face": "Rh(111)", "about": "Part of a network of reactions for the thermal atomic layer deposition of Rh on itself. The slab was cut from the crystal at rev-vdW-DF2's lattice (a = 3.811 Å), and is 6.6 Å thick, with its lowest 50% of atoms held. In rev-vdW-DF2's tests of this slab with Cl, CO and an adatom, a finer k-mesh than the energies' moved an energy of adsorption by up to 0.01 eV (0.6%), a wider cell (where the site was the same) by 0.04 eV (2.1%), and more held layers by 0.06 eV (3.0%), where the percentages are of those energies' mean size. The clean slab has no moment in rev-vdW-DF2, but r²SCAN+rVV10 has a magnetic state that is 3 meV an atom lower, which isn't used.", "method": "Plane-wave PAW DFT in our DFT code. rev-vdW-DF2 made the structures and vibrations, from starts that learned potentials proposed, and r²SCAN+rVV10, optB88-vdW and RPBE are single points on those structures. optB88-vdW is close kin to rev-vdW-DF2, so their agreement shows little. RPBE has no dispersion, so it binds large fragments too weakly, to the slab and to each other. A star marks what is adsorbed. Energies are electronic, with no zero-point energy unless they say so. PET-MAD ran with D3 dispersion. The slab is Rh64, with its lowest 32 atoms held, in a cell of 1.01 nm² by 22.5 Å, with a dipole correction. Its k-mesh is 2×2 shifted for structures and 3×3 shifted for energies, which are extrapolated from a Gaussian smearing of 0.2 eV. Each energy had a search for lower electronic states. rev-vdW-DF2's also tested for a magnet, and the other methods have spin only where it found one. In a bond or a structure the slab's atoms are marked (s) and the layer's (l), and z is from the slab's highest atom under the layer alone. Atoms count as bonded within 1.22 times the sum of their covalent radii plus 0.1 Å, and hollows of different stacking aren't told apart. Wavenumbers are with the slab held still, so by the reduced mass the stretch of a bond to one of its atoms is too low, by up to about half where that atom is much the lighter. The layer is held still too, so the stretch of a heavy atom's bond to one of its light atoms can be several times too low. The layer's copies are spectators, and whatever the equation names is added to them. Every structure has that same count, which stay whole on the slab but are arranged anew, and its energy is taken against the layer alone, as its own search arranged it, which needn't be the lowest way. What is added can squeeze the spectators into the rest of a small cell, which can cost more than on a wide face at this coverage. Only a metal atom that is added, bare or in a complex, may bond to spectators, and not if one of its ligands is their like. Any other bond to one counts as another species, and so as another step. Whether such a layer would form, or last at a process's temperature, isn't tested here.", "the_layer_alone_in_rev-vdW-DF2": {"copies_by_their_bonds": {"P to 1 Rh": 3}}, "known_errors": ["Against 9 binding energies of H, O and small molecules on Ru, Rh and Ir, derived from measurements, the mean absolute error was 0.33 eV (29% of the mean size) in rev-vdW-DF2, 0.49 (43%) in r²SCAN+rVV10, 0.33 (29%) in optB88-vdW and 0.29 (25%) in RPBE. In rev-vdW-DF2, all of them were too strong. RPBE's error is mostly that of NH₃ and two alkanes, which it binds too weakly or not at all. In rev-vdW-DF2, 7 differences between them of over 0.2 eV (0.61 on average) were 25% off, and 100% had the right sign. So rev-vdW-DF2 missed our pass mark (0.2 eV and 25%, with differences under 50% off and 85% right in sign). Trends between faces are barely tested. No measured case had a halogen, a precursor or a large ligand, or was on Mo or a compound.", "That check is of clean faces. Among spectators only two values were checked, water's binding among O on Ru and CO's barrier to burning among O on Rh (with 0.44 of a layer, against the measured 0.5), and the mean absolute error was 0.18 eV (20% of the mean size) in rev-vdW-DF2, 0.33 (37%) in r²SCAN+rVV10, 0.18 (21%) in optB88-vdW and 0.27 (30%) in RPBE. These are too few for a pass.", "A lower arrangement may exist. A fragment that is no step's reactant has seldom had such a start.", "Of 161 random states and tops on covered faces, a search twice as long from another seed found one lower by over 0.1 eV for 29 (18%), by 1.12 eV at most, and only a higher one for 25. It found one for 1 of the 2 that had none.", "In 14 random cases with no spin in the narrower cells, VASP's r²SCAN+rVV10 gave the saddles' heights over their two ends within 0.008 eV of this program's on average (1.0% of their mean size), and 0.04 eV at worst."], "search": "The learned potential PET-MAD relaxed 72 starts, and then 32 changes to the lowest. Another learned potential relaxed the lowest again. DFT relaxed 5 of the proposed structures.", "reaction": "NH3(g) → NH2* + 0.5 H2(g)", "its_energy_eV": {"covered": {"rev-vdW-DF2": -0.54, "r²SCAN+rVV10": -0.63, "optB88-vdW": -0.56, "RPBE": 0.07, "range": "0.70 eV, 156% of their mean size (0.09 eV without RPBE)", "signs": "differ, but only by RPBE's"}, "clean": {"rev-vdW-DF2": -0.48, "r²SCAN+rVV10": -0.57, "optB88-vdW": -0.48, "RPBE": 0.08}}, "rise_from_the_clean_face_eV": {"rev-vdW-DF2": -0.06, "r²SCAN+rVV10": -0.05, "optB88-vdW": -0.08, "RPBE": -0.01, "range": "0.07 eV, of values near zero (0.03 eV without RPBE)", "signs": "too near zero to tell"}, "in_rev-vdW-DF2": {"bonded": "N to 2 Rh", "bonded_on_the_clean_face": "N to 2 Rh", "bonds_to_the_slab_Å": {"N1–Rh(s)": [2.06, 2.07]}, "own_bonds_Å": {"N1–H2": 1.03, "N1–H3": 1.03}, "bader_charge_e": -0.2, "bader_charges_e": {"N1": -0.97, "H2": 0.39, "H3": 0.39}, "work_function_eV": {"the_layer_alone": 5.61, "with_it": 5.31}, "wavenumbers_cm-1": "176 325 482 654 665 745 1489 3320 3409", "to_the_nearest_spectators_Å": ["H2–F(l) 2.72", "H3–F(l) 2.77", "N1–P(l) 4.06"], "structure_Å": "N1 0.00 0.00 1.51; H2 0.00 -0.84 2.11; H3 0.00 0.83 2.11; Rh(s) 1.33 0.04 -0.07; Rh(s) -1.32 0.04 -0.06; F(l) 0.72 -3.34 2.88; F(l) 0.76 3.39 2.89; P(l) 4.02 0.01 2.13"}, "run_times": ["a search for a fragment's layers with the learned potential PET-MAD (96 atoms): 1,648 s on 16 vCPUs (AMD EPYC).", "anneals by molecular dynamics, and relaxations with a learned potential, and not DFT (76 atoms): 96 s on one shared H100.", "relaxations with a learned potential, and not DFT, 2 runs (76 to 79 atoms): 1 s each on one shared H100.", "rev-vdW-DF2 relaxation of a slab in our DFT code, 9 runs (76 to 79 atoms): 60 to 144 s each on 16 vCPUs (AMD EPYC, Intel Xeon).", "rev-vdW-DF2 single point on a slab in our DFT code, with a search for lower electronic states, 3 runs (76 to 79 atoms): 48 to 321 s each on 16 vCPUs (AMD EPYC, Intel Xeon).", "a search for a fragment's poses with the learned potential PET-MAD (67 atoms): 59 s on 16 vCPUs (AMD EPYC).", "a search for a fragment's poses among spectators with the learned potential PET-MAD (79 atoms): 405 s on 16 vCPUs (AMD EPYC).", "r²SCAN+rVV10 single point on a slab in our DFT code, with a search for lower electronic states, 2 runs (76 to 79 atoms): 117 to 180 s each on 16 vCPUs (AMD EPYC, Intel Xeon).", "optB88-vdW single point on a slab in our DFT code, with a search for lower electronic states, 2 runs (76 to 79 atoms): 39 to 48 s each on 16 vCPUs (AMD EPYC).", "RPBE single point on a slab in our DFT code, with a search for lower electronic states, 2 runs (76 to 79 atoms): 44 to 68 s each on 16 vCPUs (AMD EPYC, Intel Xeon).", "rev-vdW-DF2 force constants of an adsorbate by finite differences in our DFT code (79 atoms): 294 s on 16 vCPUs (AMD EPYC)."]}